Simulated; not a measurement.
{"formula": "NdRh3Si2", "space_group": "Imma", "property": "surface energy and work function", "of": {"face": "(0 1 0)", "terminations": ["NdRh, with Si at 1.67 Å beneath it as cut", "Si, with 2 Rh at 0.76 Å beneath it as cut"]}, "method": {"name": "r²SCAN on a slab", "program": "our DFT code", "known_error": "In our r²SCAN tests, work functions were 0.2 eV too low on average and up to 0.7 (37 faces of 16 crystals), and five elements' mean surface energies within 21% of measurement; compounds' are untested."}, "notes": ["The surface stress is rough: in our test on one face of a metal, it went from 0.8 to 1.9 N/m with the mesh and the thickness.", "The cut breaks 20.1 Nd–Rh (3.11 to 3.55 Å), 15.0 Nd–Si (3.19 to 3.32 Å), 10.0 Rh–Rh (2.81 Å) and 10.0 Rh–Si (2.46 Å) bonds per nm², for the two new faces together.", "The slab's two sides differ, so its energy and stress are their means, and any pair of numbers is in the order of the terminations.", "The slab is bare and stoichiometric. A learned potential (PET-OMat) chose its cut and starting positions, from which r²SCAN relaxed it, with its middle held. A reconstruction may have been missed, and no other thickness was tried.", "The remaining notes are on the crystal's structure and ground state.", "Nd is calculated as trivalent, with its 4f electrons held in the core, so their moment and levels are left out. Its PAW file is pslibrary's, regenerated with an added f projector that was set by agreement with VASP."], "caution": "The crystal's structure or ground state is in some doubt; see the notes after the results.", "structure": {"cell": {"a": 7.145, "b": 9.707, "c": 5.584}, "sites": [["Nd", "4e", 0, 0.25, 0.712], ["Rh", "4c", 0.25, 0.25, 0.25], ["Rh", "8f", 0.2834, 0, 0], ["Si", "8h", 0, 0.0778, 0.1979]], "relaxed_in": "r²SCAN", "starting_structure": "a calculated one from the Materials Project", "slab": {"atoms": 36, "thickness_A": 14.6, "surface_cell": {"a": 5.58, "b": 7.15, "gamma": 90.0}}}, "values": {"mean_surface_energy_J_per_m2": 2.01, "work_function_eV": [3.78, 4.81], "mean_tensile_surface_stress_averaged_over_directions_N_per_m": 1.2, "outer_atoms_move_out_from_slab_middle_A": [{"Nd": -0.11, "Rh": -0.05}, {"Si": -0.21}]}, "ground_state": {"method": "r²SCAN", "program": "our DFT code", "energy_above_hull_meV_per_atom": 0, "magnetic_order_without_4f_moments": "none"}, "notes_on_the_results": {"notes": ["The remaining notes are on the crystal's structure and ground state.", "Learned potentials relaxed some other structures of this formula and put them higher, and DFT didn't calculate them, so one may still be lower."]}, "run_times": {"this_property": ["The learned potential PET-OMat, first guess at the structure, which DFT may not use (12 atoms): 13 s on 4 vCPUs (AMD EPYC).", "The learned potential PET-OMat, screening and relaxations of candidate slabs, 3 runs (at most 112 atoms): from 45 s (1 face) to 3.0 min (12 faces) on 16 vCPUs, summing to 4.9 min.", "Our DFT code, r²SCAN relaxation in a fixed cell, 5 runs (cell with vacuum): from 53 s (36 atoms, 42 k-points, 6 steps) to 95 s (72 atoms, 16 k-points, 5 steps) on 16 vCPUs, summing to 5.9 min.", "Our DFT code, r²SCAN single point, 10 runs: from 26 s (24 atoms, 540 k-points) to 2.6 min (72 atoms, 36 k-points, cell with vacuum) on 16 vCPUs, summing to 11 min.", "Together these used 5.9 vCPU-hours.", "These runs were for 5 cuts of its faces together."]}}